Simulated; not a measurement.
{"material": "amorphous SiO₂/largely crystalline HfO₂ with an oxide layer of 75% Y and 25% B", "family": "dipole layers between amorphous silica and largely crystalline hafnia", "design": {"dopant": "Y", "codopant": "B", "share": 25}, "added_cations_1e14_per_cm2": {"B": 1.81, "Y": 5.44}, "method": "Learned potentials made this structure. NEP89 quenched the two films, and PET-MAD relaxed them, and then, with every mass set to 25 u, melted the middle of the stack at 5000 K, held it at 3200 K for 4.5 ps, cooled it to 1400 K in 9 ps and then to 100 K, and relaxed it. r²SCAN at 500 eV (PAW, Γ point, dipole correction) then relaxed it for up to 12 steps, towards 0.12 eV/Å. Atoms tagged 0 stayed where the potentials put them, and those tagged 2 moved as one body. The undoped stacks' and crystalline oxides' values were calculated beforehand in the DFT code, with the same PAW files. A threshold shift is the vacuum step of a blank, which is the same stack with a layer of HfO₂, less this stack's.", "check_against_measurements": "This method missed its check: for six elements, differences between mean shifts were 0.32 V off, where 0.25 was allowed and predicting no change gives 0.44. That supports a large change's direction, and not its size. The other quantities are unchecked. No measured shift was compared for B. Measured with Y alone, in other stacks: −0.14 V for 0.1 nm of its oxide, and −0.22 V for 0.7 nm (Zheng et al., IEEE Transactions on Electron Devices, 2022).", "limits": "There is no silicon channel, gate metal or fixed charge, and the layer was put at the interface by hand. The potentials have no explicit long-range electrostatics. PET-MAD's energies favour large dipoles more than r²SCAN's do, so it probably exaggerates differences between layers. The slab's free faces can set its gap. The melt's height is fixed by an assumed volume for each oxide, which the added thickness mostly repeats.", "note": "This is one small glass. Its step scatters from glass to glass by 0.6 to 1.2 V, depending on the layer, so only the mean of many is a prediction. A state's shares are as the DFT code divides it among the atoms, and another division would give other shares.", "zero_of_the_shifts": "The blank only adds HfO₂ to HfO₂, which should shift nothing, yet its vacuum step lies 0.26 ± 0.05 V from that of the stack with no layer, for an unknown cause. So the zero of these shifts is unsure by about that much, and those from the blank were mostly more negative than the measured ones.", "threshold_shift_of_all_cells_V": {"mean": -0.289, "standard_error": 0.069, "cells": 127, "mean_from_the_stack_with_no_layer": -0.021}, "r2SCAN": {"vacuum_step_hafnia_less_silica_eV": -0.287, "slab_gap_eV": 3.901, "highest_filled_state_shares": {"O": 0.95, "Si": 0.0, "Hf": 0.05, "Y": 0.0, "B": 0.0}, "lowest_empty_state_shares": {"O": 0.42, "Si": 0.0, "Hf": 0.57, "Y": 0.01, "B": 0.0}, "threshold_shift_V": -1.175, "largest_force_left_eV_per_angstrom": 0.278, "dopants": {"B": {"effective_coordination_number": 2.98, "oxygen_bond_angstrom": 1.363, "share_of_its_oxygens_on_Si": 0.83, "share_of_its_oxygens_on_Hf": 0.17}, "Y": {"effective_coordination_number": 5.2, "oxygen_bond_angstrom": 2.253, "share_of_its_oxygens_on_Si": 0.46, "share_of_its_oxygens_on_Hf": 0.67}}, "Si_O_Si_bridges": 40, "oxygens_on_one_Si": 16, "O_O_bonds": 0}, "structure_from_the_learned_potentials": {"cell_angstrom": [10.5, 10.5, 29.0], "elements": "O Si O O O O O O O O O O O Si Si Si O O Si Si O O O O Si Si O Si Si O Si O Si O O O O Si O Si Si O O O Si O O O O O Si O O O O O O O Si O Si O Si O O Si Si Si Si O O O Hf O O Hf Hf O O O O O O O O O O O O Hf O O O Hf O Hf O O O O O O Hf O Hf O O Hf Hf Hf O O Hf O O O Hf Hf O O O O Hf O Hf Hf O Hf O Hf O Hf O O Hf Hf O O O Hf O O O Hf O Y O Y O O O Y O Y O Y B O B O O O O Y", "tags": "01100111000100001100110111110001100100111000001010010110000111100011001111121122222111212221111211212221112211212222112211212122112221122211121211111111111111111111", "positions_angstrom": [[9.02, 7.674, 6.005], [10.129, 7.462, 11.236], [3.262, 6.924, 10.763], [6.569, 7.898, 8.615], [5.704, 0.952, 7.657], [0.222, 8.867, 11.683], [9.889, 6.805, 12.716], [2.592, 1.899, 9.467], [7.184, 9.766, 6.067], [5.627, 4.313, 5.439], [6.888, 3.154, 7.324], [1.415, 3.463, 11.414], [9.786, 10.264, 5.965], [10.114, 6.482, 6.343], [3.222, 9.884, 6.285], [6.782, 3.162, 5.696], [9.768, 2.093, 10.499], [0.764, 6.626, 10.439], [4.653, 4.762, 6.705], [9.652, 3.538, 5.98], [5.665, 6.028, 10.324], [9.659, 3.69, 12.62], [3.261, 10.345, 7.837], [5.789, 2.771, 9.691], [4.701, 6.677, 11.448], [2.178, 6.3, 9.731], [1.829, 9.953, 10.108], [0.205, 6.939, 14.136], [9.175, 4.836, 8.602], [6.327, 1.685, 5.205], [5.993, 0.391, 6.133], [5.341, 8.13, 11.852], [1.291, 10.056, 11.639], [0.166, 2.249, 5.838], [3.303, 5.57, 6.28], [1.127, 8.239, 14.627], [5.41, 5.811, 7.671], [2.508, 6.942, 6.697], [5.174, 10.329, 14.942], [5.534, 2.666, 11.294], [7.866, 8.681, 9.335], [2.224, 7.022, 8.29], [3.272, 8.268, 6.205], [9.987, 6.098, 7.935], [8.67, 9.215, 6.496], [1.891, 0.118, 5.664], [8.767, 7.722, 10.346], [4.352, 3.371, 7.541], [7.358, 9.973, 10.168], [10.084, 5.055, 5.533], [0.534, 0.724, 6.367], [9.837, 4.551, 10.031], [1.067, 7.062, 5.986], [2.569, 10.065, 12.542], [6.47, 3.482, 12.251], [8.748, 9.251, 8.117], [8.274, 3.358, 5.124], [9.363, 3.619, 7.563], [5.638, 2.512, 8.13], [3.907, 3.157, 11.407], [7.101, 0.161, 11.6], [4.491, 5.821, 12.823], [10.244, 3.51, 11.173], [4.597, 10.316, 5.565], [0.81, 0.624, 7.997], [6.348, 6.304, 8.871], [2.647, 3.259, 10.323], [5.506, 1.381, 15.362], [2.168, 0.381, 8.887], [7.698, 5.417, 8.866], [7.026, 9.534, 12.743], [2.56, 4.695, 9.54], [8.316, 5.66, 16.197], [6.509, 6.784, 16.41], [2.469, 10.419, 16.04], [1.938, 0.746, 23.443], [2.086, 4.464, 19.492], [0.012, 8.563, 20.24], [3.687, 7.145, 23.875], [3.687, 9.952, 23.816], [7.186, 9.954, 23.824], [7.189, 1.895, 23.874], [3.688, 4.702, 23.821], [7.178, 8.562, 20.178], [8.683, 5.426, 18.148], [4.918, 9.364, 17.79], [8.928, 4.749, 21.867], [9.263, 4.021, 15.591], [8.936, 7.47, 22.06], [8.937, 0.748, 23.446], [5.436, 9.997, 21.862], [1.317, 7.754, 17.605], [1.875, 4.596, 17.427], [5.93, 8.708, 16.158], [1.758, 10.048, 18.604], [1.938, 5.997, 23.448], [7.566, 9.632, 16.39], [4.87, 4.01, 17.858], [8.927, 9.998, 21.862], [7.288, 0.43, 19.074], [7.186, 4.704, 23.829], [5.437, 4.748, 21.867], [5.439, 0.747, 23.447], [4.558, 0.99, 19.458], [5.518, 9.732, 19.718], [9.528, 10.003, 18.066], [3.687, 1.893, 23.874], [0.188, 3.333, 22.348], [5.37, 6.056, 14.731], [1.863, 8.23, 19.511], [1.935, 4.744, 21.865], [6.183, 7.85, 14.062], [3.69, 8.582, 22.345], [1.938, 2.218, 22.056], [5.438, 7.47, 22.062], [1.935, 9.993, 21.86], [3.29, 0.403, 17.826], [8.782, 9.66, 19.812], [0.185, 9.952, 23.813], [0.188, 7.145, 23.874], [2.003, 3.002, 15.095], [7.094, 3.368, 20.138], [0.188, 8.582, 22.344], [3.792, 4.982, 15.326], [7.188, 3.338, 22.351], [8.873, 4.004, 19.445], [7.189, 7.146, 23.876], [3.688, 3.334, 22.348], [0.27, 3.752, 20.074], [5.303, 2.863, 19.354], [0.189, 1.893, 23.873], [8.936, 5.999, 23.451], [5.44, 2.22, 22.062], [9.618, 6.893, 15.359], [8.292, 0.863, 17.1], [5.439, 5.998, 23.452], [8.938, 2.222, 22.06], [0.186, 4.703, 23.819], [4.044, 7.625, 15.51], [3.609, 3.242, 16.441], [3.773, 8.75, 20.19], [1.938, 7.467, 22.058], [2.446, 6.312, 19.533], [7.187, 8.587, 22.348], [9.957, 0.991, 16.003], [2.257, 6.427, 16.245], [4.632, 2.535, 14.637], [2.692, 4.121, 13.477], [0.31, 0.777, 12.097], [2.436, 2.206, 17.781], [9.047, 2.577, 18.099], [7.966, 3.192, 13.835], [4.909, 1.57, 16.896], [0.376, 2.902, 16.534], [7.108, 1.703, 15.433], [3.19, 9.362, 14.371], [9.657, 1.237, 11.555], [1.324, 5.746, 14.233], [6.192, 8.487, 12.873], [6.982, 4.923, 14.745], [5.76, 1.062, 11.612], [3.673, 3.492, 20.24], [8.407, 1.02, 12.111], [0.522, 9.531, 16.567]]}, "structure_after_r2SCAN": {"cell_angstrom": [10.5, 10.5, 29.0], "elements": "O Si O O O O O O O O O O O Si Si Si O O Si Si O O O O Si Si O Si Si O Si O Si O O O O Si O Si Si O O O Si O O O O O Si O O O O O O O Si O Si O Si O O Si Si Si Si O O O Hf O O Hf Hf O O O O O O O O O O O O Hf O O O Hf O Hf O O O O O O Hf O Hf O O Hf Hf Hf O O Hf O O O Hf Hf O O O O Hf O Hf Hf O Hf O Hf O Hf O O Hf Hf O O O Hf O O O Hf O Y O Y O O O Y O Y O Y B O B O O O O Y", "tags": "01100111000100001100110111110001100100111000001010010110000111100011001111121122222111212221111211212221112211212222112211212122112221122211121211111111111111111111", "positions_angstrom": [[9.02, 7.674, 6.005], [10.128, 7.358, 11.229], [3.149, 6.832, 10.745], [6.569, 7.898, 8.615], [5.704, 0.952, 7.657], [0.523, 8.562, 11.796], [9.74, 6.575, 12.6], [2.606, 1.89, 9.364], [7.184, 9.766, 6.067], [5.627, 4.313, 5.439], [6.888, 3.154, 7.324], [1.254, 3.221, 11.322], [9.786, 10.264, 5.965], [10.114, 6.482, 6.343], [3.222, 9.884, 6.285], [6.782, 3.162, 5.696], [9.495, 1.959, 10.433], [0.653, 6.496, 10.327], [4.653, 4.762, 6.705], [9.652, 3.538, 5.98], [5.638, 6.072, 10.318], [9.498, 3.432, 12.594], [3.261, 10.345, 7.837], [5.736, 2.712, 9.703], [4.572, 6.558, 11.441], [2.096, 6.23, 9.692], [1.792, 9.983, 10.127], [-0.005, 6.511, 14.053], [9.175, 4.836, 8.602], [6.327, 1.685, 5.205], [5.993, 0.391, 6.133], [4.999, 8.039, 12.0], [1.198, 10.018, 11.642], [0.166, 2.249, 5.838], [3.303, 5.57, 6.28], [0.914, 7.79, 14.562], [5.41, 5.811, 7.671], [2.508, 6.942, 6.697], [4.888, 9.882, 14.758], [5.379, 2.511, 11.283], [7.858, 8.681, 9.329], [2.224, 7.022, 8.29], [3.272, 8.268, 6.205], [9.987, 6.098, 7.935], [8.67, 9.215, 6.496], [1.891, 0.118, 5.664], [8.806, 7.806, 10.357], [4.352, 3.371, 7.541], [7.249, 9.922, 10.154], [10.084, 5.055, 5.533], [0.534, 0.724, 6.367], [9.768, 4.437, 10.028], [1.067, 7.062, 5.986], [2.349, 10.326, 12.662], [6.308, 3.263, 12.286], [8.748, 9.251, 8.117], [8.274, 3.358, 5.124], [9.363, 3.619, 7.563], [5.638, 2.512, 8.13], [3.768, 3.031, 11.376], [6.85, -0.001, 11.602], [4.389, 5.562, 12.699], [10.072, 3.326, 11.137], [4.597, 10.316, 5.565], [0.81, 0.624, 7.997], [6.348, 6.304, 8.871], [2.536, 3.192, 10.283], [5.171, 0.945, 15.196], [2.168, 0.381, 8.887], [7.698, 5.417, 8.866], [6.829, 9.334, 12.711], [2.45, 4.624, 9.515], [8.061, 5.26, 16.151], [6.242, 6.382, 16.335], [2.191, 9.875, 15.936], [1.555, 0.177, 23.352], [1.726, 3.981, 19.45], [-0.37, 8.022, 20.139], [3.304, 6.576, 23.783], [3.304, 9.383, 23.724], [6.803, 9.385, 23.732], [6.806, 1.326, 23.782], [3.305, 4.133, 23.729], [6.804, 8.028, 20.073], [8.388, 4.985, 18.1], [4.57, 8.866, 17.69], [8.544, 4.18, 21.776], [9.035, 3.619, 15.577], [8.553, 6.901, 21.968], [8.554, 0.179, 23.354], [5.053, 9.428, 21.77], [1.04, 7.274, 17.493], [1.705, 4.148, 17.352], [5.623, 8.285, 16.06], [1.397, 9.579, 18.494], [1.555, 5.428, 23.356], [7.251, 9.215, 16.279], [4.651, 3.436, 17.83], [8.543, 9.428, 21.77], [6.942, -0.079, 18.999], [6.802, 4.136, 23.737], [5.053, 4.18, 21.775], [5.056, 0.178, 23.356], [4.237, 0.476, 19.346], [5.148, 9.194, 19.626], [9.187, 9.519, 17.979], [3.304, 1.324, 23.782], [-0.195, 2.764, 22.256], [5.167, 5.659, 14.61], [1.492, 7.754, 19.416], [1.552, 4.175, 21.774], [6.147, 7.471, 13.993], [3.306, 8.013, 22.253], [1.555, 1.649, 21.964], [5.055, 6.901, 21.97], [1.552, 9.424, 21.769], [2.955, -0.086, 17.721], [8.411, 9.128, 19.713], [-0.198, 9.383, 23.722], [-0.195, 6.576, 23.782], [1.695, 2.564, 15.074], [6.771, 2.836, 20.091], [-0.195, 8.013, 22.252], [3.6, 4.543, 15.245], [6.804, 2.769, 22.259], [8.511, 3.546, 19.388], [6.806, 6.577, 23.784], [3.305, 2.764, 22.256], [-0.091, 3.231, 19.953], [4.967, 2.351, 19.382], [-0.194, 1.324, 23.781], [8.553, 5.43, 23.359], [5.057, 1.651, 21.97], [9.377, 6.448, 15.244], [7.968, 0.412, 17.038], [5.056, 5.429, 23.36], [8.555, 1.652, 21.968], [-0.197, 4.134, 23.727], [3.823, 7.207, 15.3], [3.328, 2.805, 16.412], [3.407, 8.226, 20.088], [1.554, 6.898, 21.966], [2.026, 5.829, 19.496], [6.804, 8.018, 22.256], [9.65, 0.559, 15.957], [2.047, 6.0, 16.133], [4.301, 2.121, 14.49], [2.477, 3.583, 13.48], [-0.074, 0.475, 11.963], [2.105, 1.719, 17.686], [8.677, 2.127, 18.031], [7.802, 2.81, 13.844], [4.513, 1.049, 16.705], [0.092, 2.432, 16.547], [6.769, 1.288, 15.336], [2.883, 8.964, 14.178], [9.338, 1.083, 11.468], [1.101, 5.308, 14.127], [6.006, 8.275, 12.924], [6.753, 4.492, 14.747], [5.499, 0.882, 11.538], [3.276, 2.955, 20.16], [8.106, 0.936, 12.101], [0.207, 9.057, 16.475]]}, "run_times": ["melt and quench of 2 cells with the learned potential PET-MAD, 64 runs (164 atoms): 1,966 to 5,581 s each on 4 vCPUs (AMD EPYC, Intel Xeon).", "r²SCAN relaxation, 127 runs (164 atoms): 121 to 955 s each on 16 vCPUs (AMD EPYC, Intel Xeon).", "HSE06 single point, 4 runs (164 atoms): 541 to 671 s each on 16 vCPUs (AMD EPYC)."]}